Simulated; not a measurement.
{"formula": "Sn2S3", "space_group": "Pnma", "property": "point defect", "of": {"defect": "P on S's site", "site": ["S", "4c", 0.0199, 0.25, 0.3935]}, "method": {"name": "r²SCAN+rVV10 supercell at one k-point, searched from several starting structures in PBEsol, corrected for its size, and set against HSE06's band edges, with the energies of the states that are stable or nearly so from a larger supercell of 120 atoms", "program": "VASP 6.6.1, with our DFT code for the band edges and the permittivity, and pydefect 0.10.1 for the correction", "known_error": "Twenty-four acceptors' levels were 0.26 eV from measured ones on average, and mostly too deep; formation energies were 0.5 eV off for Schottky and Frenkel pairs, nearly all in halides, and a like calculation of neutral oxygen vacancies was 0.8 eV off; those tests had no larger supercell, with which 21 acceptors' error fell from 0.22 to 0.16 eV."}, "notes": ["Only the nearest neighbours are listed, so longer bonds may be left out. An element's sites are numbered in the order in which the structure lists them."], "caution": "Some of these results are doubtful; see the notes after them.", "values": {"host_band_gap_eV": 1.24, "stable_charges": [0, -1], "further_charges_may_be_stable": true, "transition_levels": [{"charges": "0/-1", "above_valence_band_eV": null, "below_conduction_band_eV": null}], "formation_energy_with_fermi_level_at_valence_band_top_eV": {"+1": 1.53, "0": null, "-1": 1.41}, "formation_energy_with_fermi_level_in_mid_gap_eV": 0.79, "growth_for_these_energies": {"favours_the_defect": "most", "chemical_potentials_from_elements_at_0_K_eV": {"P": -0.05, "S": -0.53}, "in_equilibrium_with": ["solid SnS from the Materials Project", "solid Sn₂P₂S₆ from the Materials Project"]}}, "structure": {"cell": {"a": 8.974, "b": 3.758, "c": 14.084}, "sites": [["Sn", "4c", 0.0213, 0.25, 0.1682], ["Sn", "4c", 0.163, 0.25, 0.5517], ["S", "4c", 0.0199, 0.25, 0.3935], ["S", "4c", 0.1633, 0.25, 0.996], ["S", "4c", 0.2844, 0.25, 0.7122]], "relaxed_in": "r²SCAN+rVV10", "starting_structure": "a measured one from the Crystallography Open Database"}, "ground_state": {"method": "r²SCAN+rVV10", "program": "our DFT code", "energy_above_hull_meV_per_atom": 0, "magnetic_order": "none"}, "notes_on_the_results": {"notes": ["Charges from +3 to −1 were calculated, in a supercell of 60 atoms whose images lie 9.7 Å apart. There, at one mean-value k-point, away from Γ, VASP relaxed 61 defect structures with PBEsol, and then, with r²SCAN+rVV10, the best at each charge that the defect held. A relaxation stops, often at its first step in the second functional, once it is predicted to gain under 4 meV more in the first or 8 meV in the second, and that gain is counted. One that runs out of steps may have up to 50 meV left. The size correction (after Kumagai and Oba) uses a static permittivity of 16 to 21 by axis. Each of three sites of S had its own search through the charges. The numbers here are for the site S1, on which the defect costs least in PBEsol at a charge of −1.", "Aligned by the mean electrostatic potential, HSE06's valence-band top lies 0.24 eV below r²SCAN+rVV10's, and its conduction-band bottom 0.19 eV above r²SCAN+rVV10's, whose gap is 0.82 eV with the supercell's settings. These values leave out spin–orbit coupling, which hardly changes the ground state's gap. Unless it is said below, a deep level stays put while those edges move, so its depth changes by that edge's shift.", "With r²SCAN+rVV10, VASP also relaxed the states that are stable or nearly so in a larger supercell, of 120 atoms whose images lie 14.4 Å apart, and corrected them likewise. That changed their energies by +0.04 eV at +1 and −0.01 eV at −1. The results include those changes, while the structures and any other state's energy are the first cell's. Counting from the valence-band top, the first cell alone gave (0/−1) not settled.", "The level (0/−1) isn't settled: at a charge of 0, the search for a trapped hole found only one that has at most a quarter of its orbital on any one atom, and whose depth this method can't give. It isn't known whether the defect can turn positive.", "At a charge of −1, it has 4 Sn at 2.56 to 2.98 Å, where S had 4 Sn at 2.57 to 3.17 Å.", "At a charge of +1 it or the atoms near it can rearrange, but the best such structure that was found misses being stable by 0.16 eV where it comes nearest: it has 1 S at 2.10 Å and 2 Sn at 2.59 Å, where S had 3 Sn at 2.57 to 2.61 Å (of which 1 Sn is now 2.82 Å away), and lies 0.4 Å off the site, and one S atom has moved 1.2 Å towards the defect's site.", "At a charge of +3 at least one starting structure didn't settle, or rearranged the whole cell, and is left out.", "The levels on the other sites are only for information, and are from r²SCAN+rVV10's energies in the first supercell, counted from HSE06's valence-band top. On S2 it costs 0.28 eV more in mid-gap, and has (+1/−1) unsettled at 0.27 eV. On S3 it costs 0.54 eV more in mid-gap, and has (+1/−1) unsettled at 0.22 eV. So a lower state on another site may have been missed.", "These further numbers aren't settled. A state at a charge of 0 isn't counted, since a carrier might trap itself more deeply. If it is counted, then by r²SCAN+rVV10's own states, at +3, +2, +1, 0 and −1, (0/−1) lies 0.05 eV inside the valence band. A carrier in a wide orbital is counted from its band edge there, and moves with it from r²SCAN to HSE06. The energy of a hole in a wide orbital depends on the cell. At its one k-point, the perfect crystal's highest filled level lies 0.19 eV below the valence-band top. At a charge of 0 the search for a trapped hole found one that is bound by 0.10 eV, but only 13% of it lies on its leading atom. The distortion that traps the hole costs 0.29 eV, so that its light would peak at 0.85 eV.", "These numbers aren't settled, and are only for information. With the Fermi level at the valence-band top, the formation energy came out at 1.38 eV or less at a charge of 0. A bound isn't a run's energy, but that of the next charge with a weakly bound carrier added.", "With the Fermi level at the valence-band top, the formation energy is 2.21 eV at a charge of +3 and 1.72 eV at +2. By these runs those charges are never stable, and in a larger cell the defect may not keep them.", "The remaining notes are on the crystal's structure and ground state.", "At its size, the gap in r²SCAN+rVV10 is typically 20 to 40% too narrow, by our tests, and can be under half the real one."]}, "run_times": {"this_property": ["Our DFT code, r²SCAN single point, 2 runs (20 atoms): 13 s (20 k-points) and 23 s (84 k-points) on 4 vCPUs (AMD EPYC).", "Our DFT code, r²SCAN single point with band energies, 3 runs (20 atoms, 48 k-points): from 8 s (bands at 18 k-points) to 13 s (bands at 75 k-points) on 16 vCPUs (AMD EPYC), summing to 31 s.", "Our DFT code, r²SCAN single point with band energies, 2 runs (20 atoms): 23 s (48 k-points, bands at 5 k-points) and 55 s (42 k-points, bands at 4 k-points) on 4 vCPUs (AMD EPYC).", "Our DFT code, HSE06 single point with band energies (20 atoms, 32 k-points, bands at 6 k-points): 1.7 min on 32 vCPUs (AMD EPYC).", "Our DFT code, r²SCAN DFPT Γ-point phonons, permittivity and Born charges with their ground state (20 atoms, 48 k-points, further k-points of its own for the field's response): 94 s on 16 vCPUs (AMD EPYC).", "pydefect, finite-size charge corrections, 70 runs: 2 to 4 s each on 4 vCPUs, summing to 2.5 min.", "Its runs, timed or not, include those on the perfect crystal, and any on an element, but not those behind its hull of competing phases."]}}